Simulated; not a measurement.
{"formula": "Sr2RuAgN", "space_group": "P4/mmm", "property": "band gap", "method": {"name": "HSE06, without phonons or spin–orbit coupling", "program": "dft", "known_error": "In our tests HSE06 closed several narrow gaps, of up to 0.3 eV, and an optical one of 0.75 eV. A zero can also be false where the real crystal has a lower symmetry."}, "notes": ["The calculation keeps the crystal's symmetry, so it could miss a gap that needs orbitals or charges to order, or atoms to pair."], "structure": {"cell": {"a": 5.425, "c": 3.788}, "sites": [["Sr", "2e", 0, 0.5, 0.5], ["Ru", "1a", 0, 0, 0], ["Ag", "1c", 0.5, 0.5, 0], ["N", "1b", 0, 0, 0.5]], "relaxed_in": "r²SCAN", "starting_structure": "a calculated one from the Alexandria database"}, "values": {"band_gap_eV": 0.0}, "ground_state": {"method": "r²SCAN", "program": "dft", "energy_above_hull_meV_per_atom": 38, "band_gap_eV": 0.0, "magnetic_order": "none"}, "run_times": {"this_property": ["HSE06 single point with band energies (5 atoms, 175 k-points, bands at 10 k-points): 15 s on 16 vCPUs (AMD EPYC).", "HSE06 single point (5 atoms, 175 k-points): 13 s on 16 vCPUs (AMD EPYC).", "Together these used 7.5 vCPU-minutes."]}}